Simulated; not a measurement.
{"material": "amorphous SiO₂/largely crystalline HfO₂ with an oxide layer of 75% Li and 25% W", "family": "dipole layers between amorphous silica and largely crystalline hafnia", "design": {"dopant": "Li", "codopant": "W", "share": 25}, "added_cations_1e14_per_cm2": {"Li": 5.44, "W": 1.81}, "method": "Learned potentials made this structure. NEP89 quenched the two films, and PET-MAD relaxed them, and then, with every mass set to 25 u, melted the middle of the stack at 5000 K, held it at 3200 K for 4.5 ps, cooled it to 1400 K in 9 ps and then to 100 K, and relaxed it. r²SCAN at 500 eV (PAW, Γ point, dipole correction) then relaxed it for up to 12 steps, towards 0.12 eV/Å. Atoms tagged 0 stayed where the potentials put them, and those tagged 2 moved as one body. The undoped stacks' and crystalline oxides' values were calculated beforehand in the DFT code, with the same PAW files. A threshold shift is the vacuum step of a blank, which is the same stack with a layer of HfO₂, less this stack's.", "check_against_measurements": "This method missed its check: for six elements, differences between mean shifts were 0.32 V off, where 0.25 was allowed and predicting no change gives 0.44. That supports a large change's direction, and not its size. The other quantities are unchecked. No measured shift was compared for Li. No measured shift was compared for W.", "limits": "There is no silicon channel, gate metal or fixed charge, and the layer was put at the interface by hand. The potentials have no explicit long-range electrostatics. PET-MAD's energies favour large dipoles more than r²SCAN's do, so it probably exaggerates differences between layers. The slab's free faces can set its gap. The melt's height is fixed by an assumed volume for each oxide, which the added thickness mostly repeats.", "note": "This is one small glass. Its step scatters from glass to glass by 0.6 to 1.2 V, depending on the layer, so only the mean of many is a prediction. A state's shares are as the DFT code divides it among the atoms, and another division would give other shares.", "zero_of_the_shifts": "The blank only adds HfO₂ to HfO₂, which should shift nothing, yet its vacuum step lies 0.26 ± 0.05 V from that of the stack with no layer, for an unknown cause. So the zero of these shifts is unsure by about that much, and those from the blank were mostly more negative than the measured ones.", "threshold_shift_of_all_cells_V": {"mean": -0.741, "standard_error": 0.079, "cells": 127, "mean_from_the_stack_with_no_layer": -0.474}, "r2SCAN": {"vacuum_step_hafnia_less_silica_eV": -0.586, "slab_gap_eV": 3.553, "highest_filled_state_shares": {"Si": 0.0, "O": 0.95, "Hf": 0.04, "W": 0.0, "Li": 0.0}, "lowest_empty_state_shares": {"Si": 0.01, "O": 0.37, "Hf": 0.03, "W": 0.57, "Li": 0.02}, "threshold_shift_V": -1.04, "largest_force_left_eV_per_angstrom": 0.082, "dopants": {"Li": {"effective_coordination_number": 3.03, "oxygen_bond_angstrom": 1.966, "share_of_its_oxygens_on_Si": 0.45, "share_of_its_oxygens_on_Hf": 0.65}, "W": {"effective_coordination_number": 4.55, "oxygen_bond_angstrom": 1.845, "share_of_its_oxygens_on_Si": 0.1, "share_of_its_oxygens_on_Hf": 0.7}}, "Si_O_Si_bridges": 43, "oxygens_on_one_Si": 10, "O_O_bonds": 0}, "structure_from_the_learned_potentials": {"cell_angstrom": [10.5, 10.5, 28.0], "elements": "Si Si O O Si O O Si O Si Si Si O O O O Si Si O O O O Si O O O O O Si O Si O O O O O Si O Si O Si O O O O O O O O O Si O Si Si Si Si O Si O O O O O Si Si O O O O O O Si O O O O O O Hf O O O O O Hf O O Hf O Hf O O Hf O O O Hf Hf O Hf Hf O O Hf O O O O Hf Hf O Hf Hf Hf O O O O Hf O O O O O O O Hf O Hf Hf O O Hf O O O O Hf Hf Hf O Hf O O O W W Li O O O Li O O O O Li Li Li Li O", "tags": "10011110111001011101001010100101101010011100011111101000111000010011101011221221211222222111112112122221121222212121111222111111212221212121112211111111111111111", "positions_angstrom": [[0.082, 3.934, 10.681], [10.06, 7.42, 6.186], [2.42, 7.739, 7.324], [3.624, 7.994, 9.593], [9.277, 10.415, 13.907], [0.756, 3.605, 9.266], [6.553, 3.872, 10.31], [6.4, 3.985, 6.732], [6.894, 0.593, 10.964], [6.034, 3.541, 13.588], [10.012, 1.245, 16.396], [7.18, 6.887, 5.88], [9.618, 8.591, 7.238], [5.043, 4.262, 12.464], [2.889, 2.609, 8.248], [0.807, 9.712, 10.105], [1.736, 1.695, 11.854], [7.864, 3.621, 9.4], [6.654, 5.325, 5.79], [1.744, 5.989, 13.773], [2.307, 5.9, 5.529], [6.117, 7.909, 5.149], [5.286, 4.656, 10.892], [0.992, 3.598, 6.723], [4.071, 4.239, 9.923], [8.722, 7.001, 5.32], [0.876, 7.917, 12.062], [6.251, 1.048, 8.296], [8.091, 9.01, 7.603], [4.653, 8.644, 11.782], [3.432, 8.661, 8.175], [2.375, 1.242, 10.366], [9.798, 10.067, 12.378], [0.709, 1.144, 8.17], [9.067, 4.315, 10.219], [4.889, 4.062, 7.302], [1.513, 6.402, 12.236], [2.571, 5.163, 8.003], [4.986, 8.916, 5.774], [1.722, 0.077, 12.41], [1.671, 0.28, 9.203], [7.712, 0.207, 13.578], [0.806, 8.001, 5.282], [0.138, 6.085, 6.947], [6.625, 2.439, 6.151], [0.986, 0.641, 16.662], [8.298, 2.04, 9.314], [0.662, 5.248, 11.447], [0.342, 2.545, 11.541], [5.434, 6.31, 10.77], [4.164, 7.376, 10.969], [2.778, 10.134, 8.167], [0.67, 9.492, 11.741], [1.266, 2.675, 8.057], [3.678, 4.028, 8.369], [6.469, 0.862, 6.672], [2.994, 6.448, 11.561], [6.711, 0.957, 12.544], [6.693, 5.864, 17.139], [7.447, 4.266, 7.932], [7.717, 10.283, 6.615], [4.834, 8.659, 7.38], [3.55, 8.438, 5.088], [7.374, 0.698, 9.439], [1.484, 5.181, 6.777], [7.299, 7.582, 7.365], [2.526, 2.445, 12.983], [7.958, 9.689, 9.088], [9.9, 1.263, 14.716], [5.354, 0.035, 5.747], [6.973, 2.548, 12.731], [2.321, 7.546, 5.71], [3.778, 4.869, 15.476], [8.079, 8.136, 16.954], [3.557, 4.328, 22.861], [6.002, 7.822, 22.909], [7.826, 0.84, 19.368], [6.322, 6.07, 21.097], [7.439, 0.822, 21.377], [10.291, 8.988, 18.028], [3.601, 6.067, 20.901], [9.896, 2.596, 17.38], [3.737, 9.991, 17.331], [8.856, 9.57, 20.9], [7.44, 4.321, 21.383], [8.81, 7.822, 22.858], [3.556, 0.823, 22.852], [2.191, 7.819, 21.379], [5.998, 0.818, 22.902], [3.726, 6.54, 18.615], [6.232, 7.312, 14.894], [9.585, 9.188, 14.856], [6.044, 8.118, 16.817], [2.45, 8.05, 19.152], [8.804, 0.824, 22.853], [1.482, 3.362, 15.836], [8.42, 9.573, 18.547], [10.104, 6.07, 22.486], [7.819, 5.62, 12.28], [2.191, 4.321, 21.383], [4.856, 9.568, 22.48], [6.321, 2.572, 21.095], [1.076, 9.571, 21.099], [5.558, 4.307, 16.404], [5.384, 2.772, 14.829], [6.001, 4.317, 22.912], [7.756, 4.273, 19.197], [8.85, 2.575, 20.901], [4.853, 6.068, 22.488], [2.188, 0.822, 21.381], [3.6, 2.578, 20.902], [8.202, 6.109, 18.46], [7.442, 7.82, 21.382], [8.178, 2.489, 18.392], [1.072, 6.069, 21.092], [7.75, 7.83, 19.364], [6.663, 2.635, 17.094], [5.201, 7.846, 18.889], [1.731, 9.66, 17.851], [8.808, 4.328, 22.858], [3.604, 9.568, 20.896], [1.071, 2.57, 21.091], [2.106, 0.538, 19.265], [6.369, 9.844, 17.918], [1.486, 8.151, 16.186], [3.904, 2.557, 16.853], [2.798, 6.858, 15.341], [7.185, 8.021, 12.8], [10.103, 9.569, 22.488], [5.443, 8.927, 13.72], [0.752, 7.818, 22.908], [0.747, 0.822, 22.91], [4.853, 2.57, 22.487], [2.201, 5.786, 17.25], [0.751, 4.318, 22.909], [5.672, 9.831, 15.547], [3.56, 7.821, 22.851], [9.979, 7.772, 16.256], [10.102, 2.571, 22.485], [4.6, 9.811, 19.139], [4.445, 4.653, 18.132], [5.28, 0.998, 16.801], [6.327, 9.569, 21.089], [8.85, 6.072, 20.9], [8.704, 0.505, 17.007], [7.593, 6.481, 13.79], [2.597, 3.963, 17.037], [4.167, 2.781, 19.122], [2.061, 3.617, 18.732], [6.719, 4.788, 14.471], [5.068, 1.19, 18.814], [3.003, 4.085, 13.756], [4.235, 7.183, 16.745], [5.268, 0.378, 12.949], [3.722, 8.134, 14.195], [9.145, 6.571, 14.622], [3.843, 10.432, 11.791], [7.241, 7.096, 11.128], [1.606, 1.846, 14.657], [1.028, 2.095, 18.872], [9.787, 6.109, 17.402]]}, "structure_after_r2SCAN": {"cell_angstrom": [10.5, 10.5, 28.0], "elements": "Si Si O O Si O O Si O Si Si Si O O O O Si Si O O O O Si O O O O O Si O Si O O O O O Si O Si O Si O O O O O O O O O Si O Si Si Si Si O Si O O O O O Si Si O O O O O O Si O O O O O O Hf O O O O O Hf O O Hf O Hf O O Hf O O O Hf Hf O Hf Hf O O Hf O O O O Hf Hf O Hf Hf Hf O O O O Hf O O O O O O O Hf O Hf Hf O O Hf O O O O Hf Hf Hf O Hf O O O W W Li O O O Li O O O O Li Li Li Li O", "tags": "10011110111001011101001010100101101010011100011111101000111000010011101011221221211222222111112112122221121222212121111222111111212221212121112211111111111111111", "positions_angstrom": [[0.016, 3.89, 10.654], [10.06, 7.42, 6.186], [2.42, 7.739, 7.324], [3.619, 7.912, 9.546], [9.084, 10.273, 13.759], [0.723, 3.6, 9.247], [6.493, 3.777, 10.286], [6.4, 3.985, 6.732], [6.773, 0.572, 10.92], [5.836, 3.381, 13.62], [9.741, 1.164, 16.212], [7.18, 6.887, 5.88], [9.618, 8.591, 7.238], [4.925, 4.113, 12.443], [2.889, 2.609, 8.248], [0.769, 9.657, 10.035], [1.606, 1.628, 11.861], [7.821, 3.585, 9.396], [6.654, 5.325, 5.79], [1.602, 5.915, 13.707], [2.307, 5.9, 5.529], [6.117, 7.909, 5.149], [5.24, 4.56, 10.912], [0.992, 3.598, 6.723], [4.025, 4.196, 9.925], [8.722, 7.001, 5.32], [0.757, 7.859, 11.983], [6.251, 1.048, 8.296], [8.091, 9.01, 7.603], [4.596, 8.577, 11.728], [3.432, 8.661, 8.175], [2.311, 1.199, 10.389], [9.618, 9.987, 12.214], [0.709, 1.144, 8.17], [9.011, 4.306, 10.2], [4.889, 4.062, 7.302], [1.424, 6.363, 12.175], [2.571, 5.163, 8.003], [4.986, 8.916, 5.774], [1.545, 0.008, 12.385], [1.646, 0.26, 9.194], [7.492, -0.03, 13.467], [0.806, 8.001, 5.282], [0.138, 6.085, 6.947], [6.625, 2.439, 6.151], [0.731, 0.562, 16.411], [8.292, 2.013, 9.322], [0.595, 5.204, 11.393], [0.235, 2.488, 11.488], [5.376, 6.214, 10.789], [4.113, 7.295, 10.939], [2.778, 10.134, 8.167], [0.532, 9.428, 11.66], [1.266, 2.675, 8.057], [3.678, 4.028, 8.369], [6.469, 0.862, 6.672], [2.91, 6.412, 11.523], [6.534, 0.859, 12.502], [6.482, 5.805, 17.091], [7.447, 4.266, 7.932], [7.717, 10.283, 6.615], [4.834, 8.659, 7.38], [3.55, 8.438, 5.088], [7.353, 0.68, 9.442], [1.484, 5.181, 6.777], [7.299, 7.582, 7.365], [2.364, 2.347, 13.027], [7.961, 9.686, 9.083], [9.606, 1.164, 14.539], [5.354, 0.035, 5.747], [6.846, 2.42, 12.8], [2.321, 7.546, 5.71], [3.564, 4.762, 15.418], [7.88, 8.108, 16.755], [3.184, 4.254, 22.678], [5.629, 7.748, 22.726], [7.53, 0.758, 19.198], [5.949, 5.996, 20.914], [7.066, 0.748, 21.194], [10.039, 8.929, 17.891], [3.228, 5.993, 20.718], [9.649, 2.505, 17.212], [3.466, 9.939, 17.192], [8.483, 9.496, 20.717], [7.067, 4.247, 21.2], [8.437, 7.748, 22.675], [3.183, 0.749, 22.669], [1.818, 7.745, 21.196], [5.624, 0.744, 22.719], [3.414, 6.456, 18.507], [5.999, 7.153, 14.818], [9.464, 9.05, 14.679], [5.855, 7.964, 16.777], [2.149, 8.002, 18.979], [8.431, 0.75, 22.67], [1.239, 3.302, 15.707], [8.158, 9.506, 18.386], [9.731, 5.996, 22.303], [7.603, 5.404, 12.302], [1.818, 4.247, 21.2], [4.482, 9.494, 22.298], [5.948, 2.498, 20.912], [0.703, 9.497, 20.916], [5.334, 4.229, 16.392], [5.152, 2.595, 14.832], [5.628, 4.243, 22.73], [7.47, 4.183, 19.06], [8.476, 2.501, 20.718], [4.48, 5.995, 22.306], [1.814, 0.748, 21.198], [3.227, 2.504, 20.719], [8.007, 6.011, 18.414], [7.069, 7.746, 21.199], [7.955, 2.408, 18.284], [0.699, 5.996, 20.909], [7.416, 7.759, 19.163], [6.4, 2.556, 17.054], [4.901, 7.74, 18.808], [1.456, 9.617, 17.678], [8.435, 4.254, 22.676], [3.231, 9.494, 20.713], [0.698, 2.497, 20.908], [1.709, 0.507, 19.086], [6.096, 9.734, 17.813], [1.276, 8.091, 16.046], [3.606, 2.47, 16.815], [2.633, 6.845, 15.246], [7.095, 7.847, 12.783], [9.73, 9.495, 22.305], [5.341, 8.84, 13.67], [0.379, 7.744, 22.726], [0.374, 0.748, 22.727], [4.48, 2.496, 22.304], [1.96, 5.741, 17.102], [0.378, 4.244, 22.726], [5.478, 9.736, 15.469], [3.187, 7.747, 22.668], [9.771, 7.669, 16.151], [9.729, 2.497, 22.302], [4.321, 9.696, 19.005], [4.188, 4.584, 18.071], [5.027, 0.901, 16.688], [5.954, 9.495, 20.906], [8.477, 5.998, 20.717], [8.448, 0.424, 16.849], [7.397, 6.313, 13.787], [2.345, 3.903, 16.918], [3.893, 2.67, 18.984], [1.744, 3.644, 18.621], [6.495, 4.633, 14.502], [4.797, 1.077, 18.712], [2.585, 4.024, 13.834], [4.037, 7.075, 16.648], [5.079, 0.314, 12.879], [3.569, 8.108, 14.096], [8.966, 6.395, 14.598], [3.668, 10.311, 11.796], [7.196, 6.902, 11.156], [1.507, 1.625, 14.717], [0.742, 2.086, 18.688], [9.582, 6.043, 17.354]]}, "run_times": ["melt and quench of 2 cells with the learned potential PET-MAD, 64 runs (161 atoms): 2,930 to 5,419 s each on 4 vCPUs (AMD EPYC, Intel Xeon).", "r²SCAN relaxation, 127 runs (161 atoms): 95 to 744 s each on 16 vCPUs (AMD EPYC, Intel Xeon).", "HSE06 single point, 4 runs (161 atoms): 447 to 603 s each on 16 vCPUs (AMD EPYC, Intel Xeon)."]}